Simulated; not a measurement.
{"formula": "V2WMn", "space_group": "P4/mmm", "property": "magnetic ground state among collinear orders", "method": {"name": "r²SCAN", "program": "dft", "known_error": "On metals of V to Ni other than oxides and halides in our tests, it told rightly whether a magnet has a net moment or is an antiferromagnet in 82 of 96, made strong magnets' net moments 14% too large on average, and gave moments to 13 of 22 that have no magnetic order. Its competing phases and elements may have used any of our builds. Put on one zero, their energies agreed within 0.13 meV per atom in nine of ten, but about one magnetic run in fifty ended in another state."}, "notes": ["The moments are spins alone, and a site's is that within a sphere whose radius is about 0.4 of its atom's shortest bond.", "The values with spin–orbit coupling rest on a further run, with no atom moved and the spins started along c. All the others leave it out.", "Plain r²SCAN's moments in the antiferromagnetic metals that we tested were about right where the measured ones are large, but 1 to 2 μB too high where those are about 2 μB or less. Plain r²SCAN also gives moments, small or large, to many metals that have no magnetic order."], "caution": "Some of these results are doubtful; see the notes after them.", "values": {"magnetic_order": "antiferromagnetic", "kind_of_order_is_decided_in_this_method": true, "net_moment_μB_per_formula_unit": 0.0, "site_moments_μB": {"V": [1.27, -1.27], "Mn": [2.82, -2.82]}, "with_spin_orbit": {"sizes_of_spin_moments_μB": {"V": 1.27, "Mn": 2.84}}, "without_it_on_the_same_k_points": {"sizes_of_spin_moments_μB": {"V": 1.27, "Mn": 2.84}}, "list_of_orders": [{"order": "the ground state's order (spins opposed in all of the Mn–V pairs at 2.60 Å, none of the V–V pairs at 3.03 Å and all at 3.08 Å)", "energy_meV_per_magnetic_atom": -30}, {"order": "Mn opposed to V (spins opposed in all of the Mn–V pairs at 2.60 Å, none of the V–V pairs at 3.03 Å and none at 3.08 Å)", "energy_meV_per_magnetic_atom": 0}, {"order": "no moments", "energy_meV_per_magnetic_atom": 86}]}, "structure": {"cell": {"a": 3.031, "c": 6.066}, "sites": [["V", "2g", 0, 0, 0.2534], ["W", "1c", 0.5, 0.5, 0], ["Mn", "1d", 0.5, 0.5, 0.5]], "relaxed_in": "r²SCAN", "starting_structure": "a calculated one from the Alexandria database"}, "ground_state": {"method": "r²SCAN", "program": "dft", "energy_above_hull_meV_per_atom": 49}, "notes_on_the_results": {"notes": ["By their coarse meshes of k-points, the list's energies can be several meV off.", "Spins are opposed in all of the Mn–V pairs at 2.61 Å and in none of the V–V pairs at 2.99 Å. The spins form alternating (001) layers, 1.5 to 3.1 Å apart.", "This is the lowest state found from 19 collinear starts. The list's distances and energies, per V or Mn atom, are from rougher runs with fewer k-points, on the structure relaxed from parallel spins. With the two compared states relaxed and with the full k-points, this state lies 32 meV per V or Mn atom below the state that parallel spins led to. Some spins of a parallel start turned over by themselves, so there is no relaxed parallel state to compare with."]}}